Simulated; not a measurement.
{"formula": "BaCaAl4O8", "space_group": "P-31m", "property": "Seebeck coefficient against doping and temperature", "of": {"carriers": "electrons"}, "method": {"name": "Boltzmann equation at a constant relaxation time, on r²SCAN's bands with spin–orbit coupling", "program": "The DFT code and BoltzTraP2 26.3.1", "known_error": "In our only tests with gaps over 1 eV in r²SCAN, on three oxides and TiCoSb, whose gaps reach 2.2 eV, it fell short of all 14 measured coefficients, typically by a third."}, "notes": ["BoltzTraP2 interpolated the bands from 53 k-points that symmetry leaves distinct, and misses further points near the edges by about 1 meV.", "Each mass is that of one parabolic band with as many electrons and the same conductivity or Seebeck coefficient.", "The values without an axis are for grains of all orientations side by side.", "While one sign of carrier conducts, the coefficient depends on how the relaxation time changes with energy, and not on its length. The second set of values has scattering in proportion to the density of states, which in doped crystals missed measurements by more, nearly always falling short, and sometimes had the wrong sign.", "Doping only moves the Fermi level in the static crystal's bands, which is crude at 10²¹ per cm³. Phonon drag and polarons are left out, and whether the crystal can be so doped or so heated isn't calculated.", "The remaining notes are on the crystal's structure and ground state.", "The gap in r²SCAN is typically 20 to 30% too narrow, by our tests."], "caution": "Some of these results are doubtful; see the notes after them.", "values": {"net_doping_per_cm3": [1e+18, 1e+19, 1e+20, 1e+21], "seebeck_coefficient_microvolt_per_K": {"300 K": [-379, -191, -56, null], "600 K": [-468, -273, -106, null], "900 K": [-522, -326, -147, null]}, "seebeck_coefficient_with_scattering_by_density_of_states_microvolt_per_K": {"300 K": [-331, -150, -33, null], "600 K": [-420, -227, -70, null], "900 K": [-471, -276, -103, null]}, "seebeck_coefficient_by_axis_microvolt_per_K": {"a": {"300 K": [-380, -191, -55, null], "600 K": [-468, -273, -105, null], "900 K": [-522, -326, -147, null]}, "c": {"300 K": [-378, -190, -56, null], "600 K": [-468, -273, -106, null], "900 K": [-522, -326, -148, null]}}, "conductivity_over_relaxation_time_1e18_per_ohm_m_s": {"300 K": [0.068, 0.67, 6.4, null], "600 K": [0.066, 0.66, 6.3, null], "900 K": [0.064, 0.64, 6.1, null]}, "conductivity_over_relaxation_time_by_axis_1e18_per_ohm_m_s": {"a": {"300 K": [0.068, 0.68, 6.4, null], "600 K": [0.066, 0.66, 6.3, null], "900 K": [0.064, 0.64, 6.1, null]}, "c": {"300 K": [0.067, 0.67, 6.4, null], "600 K": [0.066, 0.65, 6.2, null], "900 K": [0.064, 0.63, 6.1, null]}}, "fermi_level_above_the_conduction_band_bottom_eV": {"300 K": [-0.05, 0.02, 0.18, null], "600 K": [-0.15, -0.02, 0.17, null], "900 K": [-0.28, -0.09, 0.15, null]}, "conductivity_mass_in_electron_masses": {"300 K": [0.42, 0.42, 0.44, null], "600 K": [0.43, 0.43, 0.45, null], "900 K": [0.44, 0.44, 0.46, null]}, "seebeck_mass_in_electron_masses": {"300 K": [0.41, 0.41, 0.41, null], "600 K": [0.41, 0.41, 0.41, null], "900 K": [0.42, 0.42, 0.43, null]}, "highest_power_factor_over_relaxation_time_1e10_W_per_m_K2_s": {"300 K": 2.7, "600 K": 7.2, "900 K": 13}, "doping_at_that_power_factor_per_cm3": {"300 K": 2e+19, "600 K": 6e+19, "900 K": 5e+20}, "seebeck_coefficient_at_that_power_factor_microvolt_per_K": {"300 K": -131, "600 K": -136, "900 K": -68}, "with_a_coefficient_of_at_least_100_microvolt_per_K": {"highest_power_factor_over_relaxation_time_1e10_W_per_m_K2_s": {"900 K": 13}, "doping_at_that_power_factor_per_cm3": {"900 K": 2e+20}, "seebeck_coefficient_at_that_power_factor_microvolt_per_K": {"900 K": -121}}, "gap_of_these_bands_eV": 5.34}, "structure": {"cell": {"a": 5.226, "c": 7.551}, "sites": [["Ba", "1a", 0, 0, 0], ["Ca", "1b", 0, 0, 0.5], ["Al", "4h", "1/3", "2/3", 0.232], ["O", "2c", "1/3", "2/3", 0], ["O", "6k", 0.354, 0, 0.2995]], "relaxed_in": "r²SCAN", "starting_structure": "a calculated one from the Open Quantum Materials Database"}, "ground_state": {"method": "r²SCAN", "program": "dft", "energy_above_hull_meV_per_atom": 0, "magnetic_order": "none"}, "notes_on_the_results": {"notes": ["The bands have a gap of 5.34 eV, against a gap of 5.36 eV without spin–orbit coupling.", "Within 0.3 eV of their bottom, the conduction bands have minima at Γ (one valley).", "A null Seebeck coefficient at one doping is where the Fermi level would lie over 0.5 eV beyond the gap, which wasn't calculated.", "The highest power factor is sought among the dopings of 10¹⁷ to 10²¹ per cm³ that give the coefficient the carriers' own sign, and leave the Fermi level within 0.5 eV of the gap. At 900 K it is still rising at one of those limits. At 900 K its coefficient is under 100 μV/K in size, so the carriers' own conduction of heat would leave a poor thermoelectric."]}, "run_times": {"this_property": ["r²SCAN+SOC single point with band energies, 3 runs (14 atoms, 48 k-points): from 10 s (bands at 32 k-points) to 17 s (bands at 6 k-points) on 16 vCPUs (Intel Xeon), summing to 40 s.", "BoltzTraP2, band interpolation and Boltzmann transport (14 atoms, 10 bands, 53 irreducible k-points): 6 s on 4 vCPUs (AMD EPYC).", "BoltzTraP2, band interpolation and search for valleys (14 atoms, 10 bands, 53 irreducible k-points): 2 s on 4 vCPUs (AMD EPYC).", "Together these used 11 vCPU-minutes."]}}